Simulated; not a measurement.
{"formula": "LuCuB5O10", "space_group": "Ibam", "property": "refractive index and optical absorption", "method": {"name": "r²SCAN by independent particles, moved to HSE06's gap, without excitons, local fields, phonons or spin–orbit coupling", "program": "dft", "known_error": "We have no test on magnets, and in our tests on 54 other crystals with direct gaps over 1.2 eV, it missed the refractive index measured below the gap by 3% on average."}, "notes": ["r²SCAN puts lutetium's filled 4f level too high, so it may form the valence top here or mix into it, where a real crystal's doesn't.", "The onsets share the error of HSE06's gap. In our tests on nine magnetic oxides of copper, HSE06's gap was always wider than the measured one, by 1.4 eV on average.", "The remaining notes are on the crystal's structure and ground state.", "r²SCAN can choose the wrong magnetic order, or give one to a crystal that really has none."], "caution": "Some of these results are doubtful; see the notes after them.", "structure": {"cell": {"a": 6.175, "b": 8.477, "c": 12.595}, "sites": [["Lu", "4a", 0, 0, 0.25], ["Cu", "4c", 0, 0, 0], ["B", "4b", 0.5, 0, 0.25], ["B", "16k", 0.1175, 0.3078, 0.0993], ["O", "8j", 0.1486, 0.3747, 0], ["O", "16k", 0.064, 0.1553, 0.112], ["O", "16k", 0.151, 0.4052, 0.1863]], "relaxed_in": "r²SCAN", "starting_structure": "a measured one from the Crystallography Open Database"}, "values": {"refractive_index_at_long_wavelengths": 1.68, "electronic_permittivity": 2.81, "refractive_index_at_589_nm": 1.69, "refractive_index_at_589_nm_by_polarisation": {"along a": 1.62, "along b": 1.73, "along c": 1.72}, "birefringence_at_long_wavelengths": 0.107, "birefringence_at_589_nm": 0.115, "abbe_number": 71, "onset_of_direct_absorption_at_1_per_μm_eV": 5.58, "onset_above_band_gap_eV": 1.17, "onset_of_direct_absorption_at_10_per_μm_eV": 5.89, "direct_absorption_at_589_nm_per_μm": 0, "efficiency_of_an_ideal_solar_cell_0.5_μm_thick_by_direct_absorption_percent": 0.0}, "ground_state": {"method": "r²SCAN", "program": "dft", "energy_above_hull_meV_per_atom": 21, "magnetic_order": "ferromagnetic", "kind_of_order_is_decided_in_this_method": false}, "notes_on_the_results": {"notes": ["Every transition is moved up by 2.80 eV, which makes the least direct gap 4.61 eV, as in HSE06. The band gap in HSE06 is 4.41 eV, and without a phonon or the flip of a spin nothing is absorbed between the two.", "The transition across r²SCAN's least direct gap, at Γ, is forbidden or nearly so: its Kane energy 2|p|²/m is under 0.01 eV. No transition at that point up to 3.0 eV higher has a mean Kane energy of 1 eV.", "Direct absorption that is under 1 per μm, but can still matter in a thick piece, begins at the least direct gap of 4.61 eV.", "Some polarisation reaches 1 per μm at 5.56 eV, and at 5.82 eV all of them do, a spread of 0.27 eV. By axis, it is first reached at 5.82 eV along a, 5.56 eV along b and 5.80 eV along c. In between, the strongest absorption falls back to 0.01 per μm, at 5.73 eV.", "Up to 12 eV, the mean ε₂, smoothed, has peaks of 1.0 at 6.2 eV, 0.81 at 6.7 eV, 0.41 at 7.5 eV and 2.6 at 11.0 eV.", "The shift exceeds the gap that it corrects, so the strength of the absorption near the edge is uncertain. Where that absorption is strong, the index is uncertain too, even at long wavelengths. In a magnet one shift for all transitions is crude, and those within an ion's own shell, which colour many such crystals, are missing.", "The remaining notes are on the crystal's structure and ground state.", "The crystal's relaxation began in space group Iba2 with 34 atoms in the primitive cell, and ended within 0.03 Å of the higher symmetry of space group Ibam.", "The magnetic order is undecided, since the lowest states are too close to rank with confidence.", "The gap depends on the order: in r²SCAN and on the same k-points, another state, with opposed spins and no net moment, has a gap that is 0.12 eV wider.", "Without a U, the gap in r²SCAN of a compound with moments on an open d shell can be several times too narrow."]}, "run_times": {"this_property": ["HSE06 single point with band energies (34 atoms, 32 k-points, bands at 4 k-points, spin-polarised): 1.7 min on 16 vCPUs (AMD EPYC).", "r²SCAN single point with independent-particle optics, 2 runs (34 atoms, 135 k-points, spin-polarised): 69 s (1 k-point for the optics, 55 empty bands) and 16 min (92 empty bands) on 16 vCPUs (AMD EPYC).", "Together these used 5.2 vCPU-hours."]}}